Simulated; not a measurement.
{"formula": "Li4InF7", "space_group": "F-43m", "property": "spin–orbit splittings at the band edges", "method": {"name": "r²SCAN with spin–orbit coupling", "program": "dft", "known_error": "In our tests on 11 semiconductors with no atom heavier than tellurium, r²SCAN's split-off energies were typically 5% under the measured ones (in Carrier and Wei, arXiv:cond-mat/0403409), while its gaps are usually too narrow, and its spin splittings have had only one test against measurement (Sakano et al., arXiv:1205.3005)."}, "notes": ["The bands, and so the gap, were made self-consistent with spin–orbit coupling, with no atom moved.", "The remaining notes are on the crystal's structure and ground state.", "The gap of a halide in r²SCAN is typically 25 to 35% too narrow, by our tests."], "values": {"r²SCAN_gap_without_the_coupling_eV": 6.64, "r²SCAN_gap_with_the_coupling_eV": 6.63, "valence_top_at": "Γ", "conduction_bottom_at": "Γ", "valence_spin_splitting_meV": 0, "conduction_spin_splitting_meV": 0, "conduction_spin_splitting_coefficient_α_eV_Å": "under 0.05"}, "structure": {"cell": {"a": 8.476}, "sites": [["Li", "16e", 0.3741, 0.3741, 0.3741], ["In", "4a", 0, 0, 0], ["F", "4c", 0.25, 0.25, 0.25], ["F", "24f", 0.2465, 0, 0]], "relaxed_in": "r²SCAN", "starting_structure": "a calculated one, made by putting other elements into a structure from the Materials Project or the Crystallography Open Database and relaxing it with the learned potential PET-OMat"}, "ground_state": {"method": "r²SCAN", "program": "dft", "energy_above_hull_meV_per_atom": 18, "magnetic_order": "none"}, "notes_on_the_results": {"notes": ["Without the coupling, the valence edge at Γ is a threefold level. With it, the second pair of levels there lies under 1 meV lower than the first, and the third 21 meV lower. The closest fit to one threefold level has a split-off energy of 21 meV. That doesn't count as a value, since without the coupling another level lies only 203 meV beyond it, and may be among those pairs.", "Without the coupling, the conduction edge isn't a threefold level that lies clear of the other bands, so it gets no split-off energy.", "Spins at the valence edge: the band's two branches lie within 1 meV of each other. At Γ the level is fourfold, or nearly, so no one linear coefficient describes it.", "Spins at the conduction edge: the band's two branches lie within 1 meV of each other. Near Γ they have no splitting that is linear in k, or one with a coefficient under 0.05 eV Å."]}, "run_times": {"this_property": ["r²SCAN+SOC single point with band energies (12 atoms, 4×4×4 k-mesh, with a search for the band edges over many further k-points): 5 s on 16 vCPUs (AMD EPYC)."]}}